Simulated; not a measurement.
{"formula": "Al2SnO(BO3)2", "space_group": "R32", "property": "Seebeck coefficient against doping and temperature", "of": {"carriers": "electrons"}, "method": {"name": "Boltzmann equation at a constant relaxation time, on r²SCAN's bands with spin–orbit coupling", "program": "The DFT code and BoltzTraP2 26.3.1", "known_error": "In our only tests with gaps over 1 eV in r²SCAN, on three oxides and TiCoSb, whose gaps reach 2.2 eV, it fell short of all 14 measured coefficients, typically by a third. Our checks add no k-points between the lines that a note describes, so a value can occasionally be off by several times what they show, above all where many bands cross near an edge, as in a supercell."}, "notes": ["Each mass is that of one parabolic band with as many electrons and the same conductivity or Seebeck coefficient.", "The values without an axis are for grains of all orientations side by side.", "While one sign of carrier conducts, the coefficient depends on how the relaxation time changes with energy, and not on its length. The second set of values has scattering in proportion to the density of states, which in doped crystals missed measurements by more, nearly always falling short, and sometimes had the wrong sign.", "Doping only moves the Fermi level in the static crystal's bands, which is crude at 10²¹ per cm³. Phonon drag and polarons are left out, and whether the crystal can be so doped or so heated isn't calculated.", "The remaining notes are on the crystal's structure and ground state.", "The gap in r²SCAN is typically 20 to 30% too narrow, by our tests."], "caution": "Some of these results are doubtful; see the notes after them.", "structure": {"cell": {"a": 4.888, "c": 24.153}, "sites": [["Al", "6c", 0, 0, 0.4305], ["Sn", "3a", 0, 0, 0], ["B", "6c", 0, 0, 0.2648], ["O", "3b", 0, 0, 0.5], ["O", "18f", 0.0306, 0.6147, 0.9335]], "relaxed_in": "r²SCAN", "starting_structure": "a calculated one from the Open Quantum Materials Database"}, "values": {"net_doping_per_cm3": [1e+18, 1e+19, 1e+20, 1e+21], "seebeck_coefficient_microvolt_per_K": {"300 K": [-688, -489, -294, -119], "600 K": [-762, -563, -365, -171], "900 K": [-789, -590, -392, -192]}, "seebeck_coefficient_with_scattering_by_density_of_states_microvolt_per_K": {"300 K": [-633, -435, -240, -71], "600 K": [-724, -525, -328, -145], "900 K": [-778, -580, -382, -193]}, "seebeck_coefficient_by_axis_microvolt_per_K": {"a": {"300 K": [-692, -493, -298, -124], "600 K": [-766, -568, -370, -175], "900 K": [-793, -594, -396, -196]}, "c": {"300 K": [-675, -477, -281, -103], "600 K": [-745, -547, -349, -154], "900 K": [-773, -575, -376, -176]}}, "conductivity_over_relaxation_time_1e18_per_ohm_m_s": {"300 K": [0.012, 0.12, 1.2, 11], "600 K": [0.0096, 0.096, 0.95, 8.5], "900 K": [0.0076, 0.076, 0.75, 6.9]}, "conductivity_over_relaxation_time_by_axis_1e18_per_ohm_m_s": {"a": {"300 K": [0.014, 0.14, 1.4, 13], "600 K": [0.011, 0.11, 1.1, 10], "900 K": [0.0091, 0.091, 0.91, 8.4]}, "c": {"300 K": [0.009, 0.09, 0.88, 7.1], "600 K": [0.0061, 0.061, 0.6, 5.2], "900 K": [0.0045, 0.045, 0.44, 3.9]}}, "fermi_level_above_the_conduction_band_bottom_eV": {"300 K": [-0.14, -0.08, -0.02, 0.06], "600 K": [-0.35, -0.23, -0.11, 0.03], "900 K": [-0.57, -0.39, -0.21, -0.02]}, "conductivity_mass_in_electron_masses": {"300 K": [2.3, 2.3, 2.3, 2.6], "600 K": [2.9, 3.0, 3.0, 3.3], "900 K": [3.7, 3.7, 3.7, 4.1]}, "seebeck_mass_in_electron_masses": {"300 K": [4.5, 4.5, 4.5, 4.5], "600 K": [4.0, 4.0, 4.0, 3.7], "900 K": [3.3, 3.3, 3.3, 3.0]}, "highest_power_factor_over_relaxation_time_1e10_W_per_m_K2_s": {"300 K": 16, "600 K": 25, "900 K": 26}, "doping_at_that_power_factor_per_cm3": {"300 K": 6e+20, "600 K": 9e+20, "900 K": 1e+21}, "seebeck_coefficient_at_that_power_factor_microvolt_per_K": {"300 K": -156, "600 K": -184, "900 K": -192}, "gap_of_these_bands_eV": 4.2}, "ground_state": {"method": "r²SCAN", "program": "dft", "energy_above_hull_meV_per_atom": 118, "magnetic_order": "none"}, "notes_on_the_results": {"notes": ["The bands have a gap of 4.20 eV, against a gap of 4.26 eV without spin–orbit coupling.", "Within 0.3 eV of their bottom, the conduction bands have minima at the zone-boundary point k = (0.5, 0, 0.5) (3 valleys). Here k is in the reciprocal axes of the conventional cell. Valleys with a barrier of under 15 meV between them count as one. Where two bands cross, the interpolation can make the crossing look like a valley.", "The sums count the calculated bands' states within 1.2 eV of the band edges, with BoltzTraP2's limit on the Fermi function's argument (fd._FD_XMAX) set to 60. For the second set, our script finds the mean squared velocity at each energy in bins of 0.005 meV, on up to eight randomly shifted k-meshes.", "BoltzTraP2 interpolated the bands from 367 k-points that symmetry leaves distinct, and misses further points near the edges by about 1 meV. The crystal's lattice planes lie up to 8.1 Å apart, so each k-point near a band edge was put on a line of 16 across the zone, at right angles to those planes. As a check, the sums were repeated with lines of half as many, and with a Fourier series that is smoother from one line to the next, each time with other random shifts. That changes the given tables of Seebeck coefficients and conductivities by 1% or less, with a coefficient's size taken as at least 86 μV/K and at most 500.", "The highest power factor is sought among the dopings of 10¹⁷ to 10²¹ per cm³ that give the coefficient the carriers' own sign, and leave the Fermi level within 0.5 eV of the gap. At 900 K it is still rising at one of those limits."]}, "run_times": {"this_property": ["r²SCAN+SOC single point with band energies, 2 runs (12 atoms, 64 k-points): 11 s (bands at 35 k-points) and 25 s (bands at 114 k-points) on 16 vCPUs (Intel Xeon).", "r²SCAN+SOC single point with band energies, 2 runs (12 atoms, 64 k-points, bands at 132 k-points): 2.4 to 2.7 min each on 4 vCPUs (Intel Xeon).", "BoltzTraP2, band interpolation and Boltzmann transport, 3 runs (12 atoms, 12 bands): from 32 s (187 irreducible k-points) to 35 s (367 irreducible k-points) on 4 vCPUs (AMD EPYC), summing to 1.7 min.", "BoltzTraP2, band interpolation and search for valleys (12 atoms, 12 bands, 109 irreducible k-points): 3 s on 4 vCPUs (AMD EPYC).", "Together these used 37 vCPU-minutes."]}}